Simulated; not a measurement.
{"formula": "K2PbSc2O6", "space_group": "C2/m", "property": "electric field gradients and quadrupole couplings", "method": {"name": "r²SCAN", "program": "dft", "known_error": "In our tests on 74 crystals, 83 quadrupole couplings of various elements lay typically 10% from the measured ones, and within 25% four times in five, though small ones can be far off."}, "notes": ["The gradients are for atoms at rest. Vzz is the tensor's principal value of largest size. A coupling is the size of eQVzz/h, for the isotope's tabulated quadrupole moment Q (Stone, IAEA, INDC(NDS)-0833, 2021). A site's number counts its element's sites in the structure's order.", "Spin–orbit coupling is left out, which can move the gradients at and beside Pb. In our tests it moved some heavy elements' by next to nothing, and Bi's in Bi₂Se₃ by over half.", "We haven't compared a gradient at Pb with measurement, so the known error doesn't cover it.", "The remaining notes are on the crystal's structure and ground state.", "The gap in r²SCAN is typically 20 to 30% too narrow, by our tests."], "values": {"sites": {"K": {"Vzz_1e21_V_per_m2": -4.28, "asymmetry": 0.02, "isotope": "39K", "quadrupole_coupling_size_MHz": 6.25, "highest_NQR_line_MHz": 3.12}, "Pb": {"Vzz_1e21_V_per_m2": 17.2, "asymmetry": 0.42}, "Sc": {"Vzz_1e21_V_per_m2": 2.94, "asymmetry": 0.09, "Vzz_axis": "at 62° to its shortest bond (to O)", "isotope": "45Sc", "quadrupole_coupling_size_MHz": 15.6, "highest_NQR_line_MHz": 3.35}, "O1": {"Vzz_1e21_V_per_m2": 7.22, "asymmetry": 0.03, "isotope": "17O", "quadrupole_coupling_size_MHz": 4.47, "highest_NQR_line_MHz": 1.34}, "O2": {"Vzz_1e21_V_per_m2": 6.27, "asymmetry": 0.13, "isotope": "17O", "quadrupole_coupling_size_MHz": 3.88, "highest_NQR_line_MHz": 1.16}}}, "structure": {"cell": {"a": 5.591, "b": 9.716, "c": 6.55, "beta": 106.59}, "sites": [["K", "4g", 0, 0.1676, 0], ["Pb", "2c", 0, 0, 0.5], ["Sc", "4h", 0, 0.3338, 0.5], ["O", "4i", 0.2781, 0, 0.3265], ["O", "8j", 0.2267, 0.1734, 0.674]], "relaxed_in": "r²SCAN", "starting_structure": "a calculated one from the Alexandria database"}, "ground_state": {"method": "r²SCAN", "program": "dft", "energy_above_hull_meV_per_atom": 34, "magnetic_order": "none"}, "run_times": {"this_property": ["r²SCAN single point with electric field gradients (11 atoms, 245 k-points): 26 s on 4 vCPUs (Intel Xeon)."]}}